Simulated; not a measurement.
{"formula": "Fe2Cr3O12", "space_group": "P2_1/c", "property": "band gap", "method": {"name": "HSE06, without phonons or spin–orbit coupling", "program": "dft", "known_error": "In our tests on 44 magnetic insulators of 3d metals, HSE06 missed the measured gap, mostly an edge of absorption, by 0.7 eV on average, and was usually too wide."}, "notes": ["HSE06's band edges were sought on its k-mesh, at points where the ground state's bands lie at or near their edges, and where its own levels pointed to a narrower gap. So a place that symmetry doesn't fix is usually taken from those bands, and is only rough.", "Excitations within a partly filled d shell can absorb light far below this gap.", "Coordinates of k are in the reciprocal axes of the conventional cell.", "The remaining notes are on the crystal's structure and ground state.", "r²SCAN+U can choose the wrong magnetic order, or give one to a crystal that really has none."], "values": {"band_gap_eV": 3.22, "gap_type": "indirect", "valence_top_at": "zone-boundary point k = (0.5, 0.5, 0)", "conduction_bottom_at": "near k = (0.21, 0, −0.16)", "least_direct_gap_eV": 3.26, "least_direct_gap_at": "Γ", "sizes_of_the_largest_moments_within_atomic_spheres_μB": {"Fe": 4.02}}, "structure": {"cell": {"a": 8.81, "b": 9.024, "c": 15.016, "beta": 125.14}, "sites": [["Fe", "4e", 0.1286, 0.0347, 0.3795], ["Fe", "4e", 0.3705, 0.0316, 0.1179], ["Cr", "4e", 0.0377, 0.6171, 0.6434], ["Cr", "4e", 0.2512, 0.121, 0.6481], ["Cr", "4e", 0.4589, 0.7493, 0.9902], ["O", "4e", 0.0297, 0.7154, 0.1824], ["O", "4e", 0.0978, 0.0018, 0.2407], ["O", "4e", 0.1003, 0.0802, 0.6746], ["O", "4e", 0.1653, 0.0786, 0.5219], ["O", "4e", 0.1895, 0.6093, 0.613], ["O", "4e", 0.1702, 0.0762, 0.963], ["O", "4e", 0.2664, 0.6556, 0.9375], ["O", "4e", 0.2919, 0.2, 0.1669], ["O", "4e", 0.3627, 0.1392, 0.4353], ["O", "4e", 0.4427, 0.0258, 0.7297], ["O", "4e", 0.4664, 0.6798, 0.3922], ["O", "4e", 0.4684, 0.6191, 0.5683]], "relaxed_in": "r²SCAN+U (U = 2.5 eV on Fe and 1 eV on Cr)", "starting_structure": "a calculated one from the Materials Project"}, "ground_state": {"method": "r²SCAN+U", "program": "dft", "energy_above_hull_meV_per_atom": 0, "band_gap_eV": 2.28, "magnetic_order": "antiferromagnetic"}, "run_times": {"this_property": ["HSE06 single point with band energies (68 atoms, 4 k-points, bands at 6 k-points, spin-polarised): 3.0 min on 32 vCPUs (Intel Xeon)."]}}